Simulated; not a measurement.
{"molecule": "n-C4H10", "what": "How butane ionises, takes up an electron and breaks into ions, in the gas", "formula": "C4H10", "smiles": "CCCC", "about": "Each species is calculated as one molecule in vacuum, in its lowest form found. Molecules are chosen to fill series, and some have never been made.", "series": ["The ions of alkanes, in the gas", "Ions by the loss of C2H5 from alkanes, in the gas", "Ions by the loss of H from alkanes, in the gas", "Ions by the loss of CH3 from alkanes, in the gas"], "method": {"program": "PySCF 2.15.1, with density fitting. Our own code converges most of its orbitals, by direct minimisation, moves the atoms, and does some of its sums in a faster order.", "structures": "Relaxed in ωB97X-D3(BJ) and def2-TZVP (def2-SVP on C and H past 12 atoms), with core potentials beyond Kr, and with diffuse s and p functions for an anion. Differences of its forces gave the harmonic vibrations. Hirshfeld's charges and spins rest on spherical, spin-restricted Hartree–Fock atoms in their ground configurations, with fractional fillings.", "search": "A neutral's shapes, conformers and spins were searched with the learned potential OrbMol-v2, and then with DFT. Each ion was relaxed in its likely spins, first in def2-SVP, from the neutral's structure, from forms that the potential proposed and, with up to 8 atoms, from stretched and bent ones. It's the lowest form that any start reached, even if its bonds changed. Other isomers weren't searched for, and may lie lower.", "energies": "Differences of single points on those structures, with all electrons and scalar relativity (X2C), in x2c-TZVPPall with diffuse s, p and d functions (on H, x2c-TZVPall with a diffuse s). Each electronic state is the lowest found in ωB97X-D3(BJ), and the other methods start from it. Open shells are unrestricted, and so is a singlet where that was found to lower it. The main method is ωB97M-V, whose VV10 term is added after convergence, and B2GP-PLYP is a double hybrid. Each species has the spin that is lowest in ωB97M-V, unless all three other functionals put another lower. PBE0, and r²SCAN more so, tend to spread a hole or an extra electron too widely, which makes such ions too stable. An anion counts only if it holds its electron, in ωB97M-V and at its own structure, since the energy of one that doesn't depends on the basis.", "CCSD(T)": "On BHandHLYP's determinant of the same state, in x2c-QZVPPall with diffuse s to f functions (on H, x2c-TZVPPall with diffuse s and p). The empty orbitals are cut to the natural ones with fillings over about 10⁻⁴, and MP2 adds the rest. The valence is correlated, with the outer core of groups 1 to 12 and the filled d shell of groups 13 and 14. It isn't extrapolated to a complete basis.", "shared_terms": "Every method's value includes the same spin–orbit shift, from two-component X2C with Boettger's screening, in a split-valence basis, with 30% exact and 70% non-collinear Slater exchange, whose spin part is scaled where a transition metal's spin would otherwise change. In tests that scaling itself lowered a state by up to 0.14 eV (2% of an ionisation energy), and which states had it isn't recorded. The shift can also miss much of a degenerate level's lowering, which matters most in small radicals of heavy metals. Adiabatic values and thresholds are for 0 K, with the same unscaled zero-point energies. Vertical ones have none. An affinity is positive where the anion lies below the neutral.", "neutrals_whose_search_was_refined_in_PBE0-D3(BJ)_in_dft": ["n-C4H10", "C2H5", "nPr", "CH3", "nBu"]}, "checks_against_measurements": ["On 58 measured vertical ionisation energies of main-group molecules (all closed-shell, and mostly halides, hydrides and organics), ωB97M-V is off by a mean of 0.14 eV (1.3%), which passes the limit of 3% that was set beforehand, as do its trends. Its mean signed error is -0.7%, and its largest is 0.64 eV. Its differences between related molecules are 8% off, and 123 of the 123 that are clearly not zero have the right sign. The other methods' mean errors are PBE0-D3(BJ) 2.6% on 58, r²SCAN-D4 3.9% on 58, B2GP-PLYP-D3(BJ) 1.5% on 58, CCSD(T) 0.8% on 57.", "On 34 measured adiabatic ionisation energies of main-group molecules (mostly small hydrides, halides and alkyls, and none of Ga, In, Sn or Zn), ωB97M-V is off by a mean of 0.16 eV (1.6%), which passes the limit of 3% that was set beforehand, as do its trends. Its mean signed error is -1.5%, and its largest is 0.49 eV. Its differences between related molecules are 6% off, and 62 of the 63 that are clearly not zero have the right sign. The other methods' mean errors are PBE0-D3(BJ) 2.0% on 52, r²SCAN-D4 2.6% on 52, B2GP-PLYP-D3(BJ) 1.4% on 52, CCSD(T) 0.7% on 52. Cases that ωB97M-V was probably fitted to don't count for it.", "On 16 measured thresholds of dissociative ionisation (of halomethanes, three hydrides and three carbonyls), ωB97M-V is off by a mean of 0.25 eV (2.1%), which passes the limit of 3% that was set beforehand, as do its trends. Its mean signed error is -2.1%, and its largest is 0.86 eV. Its differences between related molecules are 8% off, and 20 of the 21 that are clearly not zero have the right sign. The other methods' mean errors are PBE0-D3(BJ) 0.8% on 16, r²SCAN-D4 2.1% on 16, B2GP-PLYP-D3(BJ) 4.0% on 16, CCSD(T) 1.0% on 14.", "Vertical affinities and the other thresholds have no check of their own."], "check_of_the_search": "120 of these molecules, of up to 25 atoms, were drawn at random and calculated again from other starts, with twice the search. Of 63 main-group ones, 59 kept their ionisation energies and adiabatic affinity within 0.05 eV (about 0.5% of an ionisation energy), and in 1 a value changed by over 0.2 eV or only one search found the ion. Of 57 with a transition metal, 54 kept their ionisation energies and adiabatic affinity within 0.05 eV (about 0.5% of an ionisation energy), and in none a value changed by over 0.2 eV or only one search found the ion.", "check_in_a_second_code": "Psi4 1.11 repeated ωB97M-V's single points for 56 small molecules drawn at random, from its own first guess and with no search for the electronic state. Of 99 adiabatic ionisation energies and affinities, 88 agree within 0.02 eV (about 0.2% of an ionisation energy, or 1% of an affinity), and 9 differ by over 0.1 eV. In 8 of those Psi4's total energies are the higher, as they would be if it stopped in a higher state. The median difference is 0.3 meV. ", "doubts": ["Some of these results are doubtful; see the notes after them."], "ionisation": {"vertical_ionisation_energy": {"eV": {"ωB97M-V": 11.34, "PBE0-D3(BJ)": 11.07, "r²SCAN-D4": 10.81, "B2GP-PLYP-D3(BJ)": 11.39, "CCSD(T)": 11.58}, "agreement": "They agree on its sign, and span 0.77 eV (7% of ωB97M-V's).", "of_which_eV": {"spin–orbit": 0.0}}, "adiabatic_ionisation_energy": {"eV": {"ωB97M-V": 10.13, "PBE0-D3(BJ)": 10.01, "r²SCAN-D4": 9.81, "B2GP-PLYP-D3(BJ)": 10.15, "CCSD(T)": 10.32}, "agreement": "They agree on its sign, and span 0.51 eV (5% of ωB97M-V's).", "of_which_eV": {"zero-point": -0.16, "spin–orbit": 0.0}}, "the_ion's_relaxation_from_the_neutral's_structure_in_ωB97M-V_eV": -1.05, "the_orbital_that_is_emptied_in_ωB97M-V": {"percent_on": {"C 2p": 64, "H 1s": 34}, "rms_radius_Å": 1.9, "without_that_electron_it_is_a": "doublet"}}, "attachment": {"notes": ["At the neutral's structure, n-C4H10⁻ isn't bound in these calculations, so no vertical affinity is given.", "No form of n-C4H10⁻ was found that holds its electron and lies less than 1 eV above n-C4H10, in ωB97X-D3(BJ) and without zero-point energy."]}, "breaking": {"a_threshold_is": "The least energy that an electron has to bring, for two parts at rest in their lowest forms. An ion can appear later than that, since no barrier or rate of breaking is calculated, and attachment happens only at the molecule's resonances, which aren't calculated either. A negative threshold means that the step gives out energy. To break a bond into neutrals or an ion pair, an electron usually has to excite the molecule first, which can take several eV more than the energy given. Only the breaks that are listed were calculated, and another, such as one within a ligand or the loss of H2 or HX, may need less.", "breaks": [{"parts": [{"species": "C2H5", "name": "ethyl radical", "spins": {"C2H5": "doublet", "C2H5⁺": "singlet", "C2H5⁻": "singlet"}, "in_ωB97M-V_eV": {"adiabatic ionisation energy": 7.99, "adiabatic electron affinity": -0.24}}], "thresholds": [{"bond dissociation energy at 0 K": "n-C4H10 → C2H5 + C2H5", "eV": {"ωB97M-V": 3.69, "PBE0-D3(BJ)": 3.55, "r²SCAN-D4": 3.28, "B2GP-PLYP-D3(BJ)": 3.58, "CCSD(T)": 3.7}, "agreement": "They agree on its sign, and span 0.42 eV (11% of ωB97M-V's).", "of_which_eV": {"zero-point": -0.37, "spin–orbit": 0.0}}, {"dissociative ionisation": "e⁻ + n-C4H10 → C2H5⁺ + C2H5 + 2 e⁻", "eV": {"ωB97M-V": 11.68, "PBE0-D3(BJ)": 11.72, "r²SCAN-D4": 11.57, "B2GP-PLYP-D3(BJ)": 11.67, "CCSD(T)": 11.79}, "agreement": "They agree on its sign, and span 0.22 eV (2% of ωB97M-V's).", "of_which_eV": {"zero-point": -0.33, "spin–orbit": 0.0}, "dissociation_energy_of_n-C4H10⁺_into_these_in_ωB97M-V_eV": 1.55}, {"dissociative attachment": "e⁻ + n-C4H10 → C2H5⁻ + C2H5", "eV": {"ωB97M-V": 3.93, "PBE0-D3(BJ)": 3.94, "r²SCAN-D4": 3.72, "B2GP-PLYP-D3(BJ)": 3.92, "CCSD(T)": 3.93}, "agreement": "They agree on its sign, and span 0.22 eV (6% of ωB97M-V's).", "of_which_eV": {"zero-point": -0.41, "spin–orbit": 0.0}}, {"ion pair": "e⁻ + n-C4H10 → C2H5⁺ + C2H5⁻ + e⁻", "eV": {"ωB97M-V": 11.93, "PBE0-D3(BJ)": 12.11, "r²SCAN-D4": 12.01, "B2GP-PLYP-D3(BJ)": 12.01, "CCSD(T)": 12.02}, "agreement": "They agree on its sign, and span 0.18 eV (2% of ωB97M-V's).", "of_which_eV": {"zero-point": -0.37, "spin–orbit": 0.0}}]}, {"parts": [{"species": "CH3CHCH2CH3", "spins": {"CH3CHCH2CH3": "doublet", "CH3CHCH2CH3⁺": "singlet", "CH3CHCH2CH3⁻": "singlet"}, "in_ωB97M-V_eV": {"adiabatic ionisation energy": 7.09, "adiabatic electron affinity": -0.18}}, {"species": "H", "name": "hydrogen atom", "spins": {"H": "doublet", "H⁺": "singlet", "H⁻": "singlet"}, "in_ωB97M-V_eV": {"adiabatic ionisation energy": 13.45, "adiabatic electron affinity": 0.76}}], "thresholds": [{"bond dissociation energy at 0 K": "n-C4H10 → CH3CHCH2CH3 + H", "eV": {"ωB97M-V": 4.14, "PBE0-D3(BJ)": 3.97, "r²SCAN-D4": 3.9, "B2GP-PLYP-D3(BJ)": 4.07, "CCSD(T)": 4.17}, "agreement": "They agree on its sign, and span 0.27 eV (7% of ωB97M-V's).", "of_which_eV": {"zero-point": -0.42, "spin–orbit": 0.0}}, {"dissociative ionisation": "e⁻ + n-C4H10 → CH3CHCH2CH3⁺ + H + 2 e⁻", "eV": {"ωB97M-V": 11.23, "PBE0-D3(BJ)": 11.17, "r²SCAN-D4": 11.16, "B2GP-PLYP-D3(BJ)": 11.24, "CCSD(T)": 11.42}, "agreement": "They agree on its sign, and span 0.26 eV (2% of ωB97M-V's).", "of_which_eV": {"zero-point": -0.42, "spin–orbit": 0.0}, "dissociation_energy_of_n-C4H10⁺_into_these_in_ωB97M-V_eV": 1.1}, {"dissociative ionisation": "e⁻ + n-C4H10 → CH3CHCH2CH3 + H⁺ + 2 e⁻", "eV": {"ωB97M-V": 17.59, "PBE0-D3(BJ)": 17.61, "r²SCAN-D4": 17.5, "B2GP-PLYP-D3(BJ)": 17.64, "CCSD(T)": 17.77}, "agreement": "They agree on its sign, and span 0.27 eV (2% of ωB97M-V's).", "of_which_eV": {"zero-point": -0.42, "spin–orbit": 0.0}, "dissociation_energy_of_n-C4H10⁺_into_these_in_ωB97M-V_eV": 7.46}, {"dissociative attachment": "e⁻ + n-C4H10 → CH3CHCH2CH3⁻ + H", "eV": {"ωB97M-V": 4.32, "PBE0-D3(BJ)": 4.27, "r²SCAN-D4": 4.21, "B2GP-PLYP-D3(BJ)": 4.31, "CCSD(T)": 4.29}, "agreement": "They agree on its sign, and span 0.11 eV (3% of ωB97M-V's).", "of_which_eV": {"zero-point": -0.48, "spin–orbit": 0.0}}, {"dissociative attachment": "e⁻ + n-C4H10 → CH3CHCH2CH3 + H⁻", "eV": {"ωB97M-V": 3.38, "PBE0-D3(BJ)": 3.39, "r²SCAN-D4": 3.22, "B2GP-PLYP-D3(BJ)": 3.56, "CCSD(T)": 3.45}, "agreement": "They agree on its sign, and span 0.34 eV (10% of ωB97M-V's).", "of_which_eV": {"zero-point": -0.42, "spin–orbit": 0.0}}, {"ion pair": "e⁻ + n-C4H10 → CH3CHCH2CH3⁺ + H⁻ + e⁻", "eV": {"ωB97M-V": 10.47, "PBE0-D3(BJ)": 10.59, "r²SCAN-D4": 10.48, "B2GP-PLYP-D3(BJ)": 10.74, "CCSD(T)": 10.7}, "agreement": "They agree on its sign, and span 0.27 eV (3% of ωB97M-V's).", "of_which_eV": {"zero-point": -0.42, "spin–orbit": 0.0}}]}, {"parts": [{"species": "nPr", "name": "propyl radical", "spins": {"nPr": "doublet", "nPr⁺": "singlet", "nPr⁻": "singlet"}, "in_ωB97M-V_eV": {"adiabatic ionisation energy, to nPr⁺ (rearranged)": 7.09, "adiabatic electron affinity": -0.07}, "notes": ["nPr⁺ has 1 stretched or broken C–H bond (1.97 Å) and 1 new C–H contact at a bonding distance (1.12 Å).", "In the search's def2-SVP, the lowest form with the neutral's bonds is a singlet 0.4 eV higher, which may not be a minimum."]}, {"species": "CH3", "name": "methyl radical", "spins": {"CH3": "doublet", "CH3⁺": "singlet", "CH3⁻": "singlet"}, "in_ωB97M-V_eV": {"adiabatic ionisation energy": 9.74, "adiabatic electron affinity": 0.05}}], "thresholds": [{"bond dissociation energy at 0 K": "n-C4H10 → nPr + CH3", "eV": {"ωB97M-V": 3.77, "PBE0-D3(BJ)": 3.66, "r²SCAN-D4": 3.38, "B2GP-PLYP-D3(BJ)": 3.65, "CCSD(T)": 3.75}, "agreement": "They agree on its sign, and span 0.39 eV (10% of ωB97M-V's).", "of_which_eV": {"zero-point": -0.39, "spin–orbit": 0.0}}, {"dissociative ionisation": "e⁻ + n-C4H10 → nPr⁺ (rearranged) + CH3 + 2 e⁻", "eV": {"ωB97M-V": 10.86, "PBE0-D3(BJ)": 10.86, "r²SCAN-D4": 10.63, "B2GP-PLYP-D3(BJ)": 10.84, "CCSD(T)": 11.03}, "agreement": "They agree on its sign, and span 0.40 eV (4% of ωB97M-V's).", "of_which_eV": {"zero-point": -0.38, "spin–orbit": 0.0}, "dissociation_energy_of_n-C4H10⁺_into_these_in_ωB97M-V_eV": 0.73}, {"dissociative ionisation": "e⁻ + n-C4H10 → nPr + CH3⁺ + 2 e⁻", "eV": {"ωB97M-V": 13.51, "PBE0-D3(BJ)": 13.65, "r²SCAN-D4": 13.53, "B2GP-PLYP-D3(BJ)": 13.43, "CCSD(T)": 13.56}, "agreement": "They agree on its sign, and span 0.22 eV (2% of ωB97M-V's).", "of_which_eV": {"zero-point": -0.35, "spin–orbit": 0.0}, "dissociation_energy_of_n-C4H10⁺_into_these_in_ωB97M-V_eV": 3.37}, {"dissociative attachment": "e⁻ + n-C4H10 → nPr⁻ + CH3", "eV": {"ωB97M-V": 3.84, "PBE0-D3(BJ)": 3.85, "r²SCAN-D4": 3.59, "B2GP-PLYP-D3(BJ)": 3.79, "CCSD(T)": 3.77}, "agreement": "They agree on its sign, and span 0.26 eV (7% of ωB97M-V's).", "of_which_eV": {"zero-point": -0.43, "spin–orbit": 0.0}}, {"dissociative attachment": "e⁻ + n-C4H10 → nPr + CH3⁻", "eV": {"ωB97M-V": 3.72, "PBE0-D3(BJ)": 3.73, "r²SCAN-D4": 3.51, "B2GP-PLYP-D3(BJ)": 3.7, "CCSD(T)": 3.7}, "agreement": "They agree on its sign, and span 0.22 eV (6% of ωB97M-V's).", "of_which_eV": {"zero-point": -0.42, "spin–orbit": 0.0}}, {"ion pair": "e⁻ + n-C4H10 → nPr⁺ (rearranged) + CH3⁻ + e⁻", "eV": {"ωB97M-V": 10.81, "PBE0-D3(BJ)": 10.94, "r²SCAN-D4": 10.76, "B2GP-PLYP-D3(BJ)": 10.89, "CCSD(T)": 10.98}, "agreement": "They agree on its sign, and span 0.22 eV (2% of ωB97M-V's).", "of_which_eV": {"zero-point": -0.41, "spin–orbit": 0.0}}]}, {"parts": [{"species": "nBu", "name": "butyl radical", "spins": {"nBu": "doublet", "nBu⁺": "singlet", "nBu⁻": "singlet"}, "in_ωB97M-V_eV": {"adiabatic ionisation energy, to nBu⁺ (rearranged)": 6.95, "adiabatic electron affinity": -0.03}, "notes": ["nBu⁺ has 1 stretched or broken C–H bond (2.02 Å) and 1 new C–H contact at a bonding distance (1.11 Å)."]}, {"species": "H", "name": "hydrogen atom", "spins": {"H": "doublet", "H⁺": "singlet", "H⁻": "singlet"}, "in_ωB97M-V_eV": {"adiabatic ionisation energy": 13.45, "adiabatic electron affinity": 0.76}}], "thresholds": [{"bond dissociation energy at 0 K": "n-C4H10 → nBu + H", "eV": {"ωB97M-V": 4.28, "PBE0-D3(BJ)": 4.13, "r²SCAN-D4": 4.06, "B2GP-PLYP-D3(BJ)": 4.2, "CCSD(T)": 4.29}, "agreement": "They agree on its sign, and span 0.23 eV (5% of ωB97M-V's).", "of_which_eV": {"zero-point": -0.42, "spin–orbit": 0.0}}, {"dissociative ionisation": "e⁻ + n-C4H10 → nBu⁺ (rearranged) + H + 2 e⁻", "eV": {"ωB97M-V": 11.23, "PBE0-D3(BJ)": 11.17, "r²SCAN-D4": 11.16, "B2GP-PLYP-D3(BJ)": 11.24, "CCSD(T)": 11.42}, "agreement": "They agree on its sign, and span 0.26 eV (2% of ωB97M-V's).", "of_which_eV": {"zero-point": -0.42, "spin–orbit": 0.0}, "dissociation_energy_of_n-C4H10⁺_into_these_in_ωB97M-V_eV": 1.1}, {"dissociative ionisation": "e⁻ + n-C4H10 → nBu + H⁺ + 2 e⁻", "eV": {"ωB97M-V": 17.73, "PBE0-D3(BJ)": 17.77, "r²SCAN-D4": 17.66, "B2GP-PLYP-D3(BJ)": 17.78, "CCSD(T)": 17.89}, "agreement": "They agree on its sign, and span 0.23 eV (1% of ωB97M-V's).", "of_which_eV": {"zero-point": -0.42, "spin–orbit": 0.0}, "dissociation_energy_of_n-C4H10⁺_into_these_in_ωB97M-V_eV": 7.6}, {"dissociative attachment": "e⁻ + n-C4H10 → nBu⁻ + H", "eV": {"ωB97M-V": 4.31, "PBE0-D3(BJ)": 4.3, "r²SCAN-D4": 4.25, "B2GP-PLYP-D3(BJ)": 4.31, "CCSD(T)": 4.28}, "agreement": "They agree on its sign, and span 0.06 eV (1% of ωB97M-V's).", "of_which_eV": {"zero-point": -0.45, "spin–orbit": 0.0}}, {"dissociative attachment": "e⁻ + n-C4H10 → nBu + H⁻", "eV": {"ωB97M-V": 3.52, "PBE0-D3(BJ)": 3.55, "r²SCAN-D4": 3.38, "B2GP-PLYP-D3(BJ)": 3.69, "CCSD(T)": 3.57}, "agreement": "They agree on its sign, and span 0.31 eV (9% of ωB97M-V's).", "of_which_eV": {"zero-point": -0.42, "spin–orbit": 0.0}}, {"ion pair": "e⁻ + n-C4H10 → nBu⁺ (rearranged) + H⁻ + e⁻", "eV": {"ωB97M-V": 10.46, "PBE0-D3(BJ)": 10.59, "r²SCAN-D4": 10.48, "B2GP-PLYP-D3(BJ)": 10.74, "CCSD(T)": 10.7}, "agreement": "They agree on its sign, and span 0.28 eV (3% of ωB97M-V's).", "of_which_eV": {"zero-point": -0.42, "spin–orbit": 0.0}}]}], "notes": ["In ωB97M-V the lowest dissociative ionisation here is e⁻ + n-C4H10 → nPr⁺ (rearranged) + CH3 + 2 e⁻, at 10.86 eV. It's the lowest in the other methods too.", "Of the thresholds given, the lowest whose ion keeps its own bonds is e⁻ + n-C4H10 → CH3CHCH2CH3⁺ + H + 2 e⁻, at 11.23 eV.", "In ωB97M-V the lowest dissociative attachment here is e⁻ + n-C4H10 → CH3CHCH2CH3 + H⁻, at 3.38 eV. It's the lowest in the other methods too."]}, "structures": [{"species": "n-C4H10", "spin": "singlet", "in_ωB97X-D3(BJ)": {"parts": [{"part": "CH3", "count": 1, "distances_Å": {"C–H": [1.102, 1.103, 1.103]}, "Hirshfeld_charge_e": 0.0}, {"part": "CH2", "count": 2, "distances_Å": {"C–C": 1.528, "C–H": [1.105, 1.105]}, "Hirshfeld_charge_e": 0.0}, {"part": "CH3", "count": 1, "distances_Å": {"C–C": 1.528, "C–H": [1.102, 1.103, 1.103]}, "Hirshfeld_charge_e": 0.0}], "zero_point_energy_eV": 3.615, "atoms_Å": "C 0.000 0.000 0.000; C -1.401 -0.509 0.335; C -2.490 0.097 -0.552; C -3.891 -0.411 -0.217; H 0.064 1.095 0.118; H 0.269 -0.236 -1.043; H 0.763 -0.452 0.653; H -1.429 -1.609 0.241; H -1.633 -0.290 1.393; H -2.259 -0.122 -1.610; H -2.462 1.198 -0.458; H -3.955 -1.506 -0.335; H -4.655 0.041 -0.870; H -4.161 -0.176 0.826"}}, {"species": "n-C4H10⁺", "spin": "doublet", "⟨S²⟩_in_ωB97M-V": 0.75, "starts_relaxed": {"by the learned potential": 38, "by DFT": 3}, "in_ωB97X-D3(BJ)": {"parts": [{"part": "CH3", "count": 1, "distances_Å": {"C–H": [1.099, 1.099, 1.117]}, "Hirshfeld_charge_e": 0.22, "Hirshfeld_spin": 0.14}, {"part": "CH2", "count": 1, "distances_Å": {"C–C": 1.474, "C–H": [1.099, 1.099]}, "Hirshfeld_charge_e": 0.28, "Hirshfeld_spin": 0.36}, {"part": "CH2", "count": 1, "distances_Å": {"C–C": 1.897, "C–H": [1.099, 1.099]}, "Hirshfeld_charge_e": 0.28, "Hirshfeld_spin": 0.36}, {"part": "CH3", "count": 1, "distances_Å": {"C–C": 1.474, "C–H": [1.099, 1.099, 1.117]}, "Hirshfeld_charge_e": 0.22, "Hirshfeld_spin": 0.14}], "zero_point_energy_eV": 3.456, "atoms_Å": "C 0.000 0.000 0.000; C -0.954 -0.813 0.776; C -2.698 -0.442 0.127; C -3.651 -1.257 0.902; H -0.110 1.084 0.148; H 0.049 -0.263 -1.066; H 0.989 -0.278 0.438; H -0.970 -1.896 0.592; H -1.136 -0.527 1.822; H -2.519 -0.725 -0.920; H -2.682 0.641 0.314; H -3.538 -2.341 0.755; H -4.641 -0.982 0.464; H -3.701 -0.995 1.969"}}], "notes_on_the_results": {"doubts": ["In B2GP-PLYP-D3(BJ), n-C4H10⁺ at the neutral's structure slid away from the electronic state that it started in."]}, "run_times": ["ωB97X-D3(BJ) relaxations of a neutral species, with its vibrations, and its single points in four functionals and with spin–orbit coupling, and its ions at that structure, its Hartree–Fock orbitals and its dipole in small fields, in PySCF, 7 runs (1 to 14 atoms): 6 to 413 s each on 4 vCPUs (AMD EPYC).", "CCSD(T) in a quadruple-zeta basis, in PySCF, 8 runs (13 to 14 atoms): 41 to 415 s each on 8 vCPUs (AMD EPYC, Intel Xeon).", "search over the ions' shapes, conformers and spins, with the learned potential OrbMol-v2, 6 runs (4 to 14 atoms): 24 to 180 s each on 4 vCPUs (AMD EPYC).", "ωB97X-D3(BJ) relaxations of a cation, with its vibrations, and its single points in four functionals and with spin–orbit coupling, in PySCF, 7 runs (1 to 14 atoms): 4 to 263 s each on 4 vCPUs (AMD EPYC).", "ωB97X-D3(BJ) relaxations of an anion, in PySCF (14 atoms): 33 s on 4 vCPUs (Intel Xeon).", "CCSD(T) in a quadruple-zeta basis, in PySCF, 12 runs (1 to 10 atoms): 4 to 177 s each on 4 vCPUs (AMD EPYC, Intel Xeon).", "ωB97X-D3(BJ) relaxations of an anion, with its vibrations, and its single points in four functionals and with spin–orbit coupling, in PySCF, 6 runs (1 to 13 atoms): 4 to 319 s each on 4 vCPUs (AMD EPYC, Intel Xeon).", "search over shapes, conformers and spins, with the learned potential OrbMol-v2 (13 atoms): 29 s on 4 vCPUs (AMD EPYC)."]}